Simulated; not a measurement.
{"film": "amorphous Zr₂Al₂O₇", "guest": "Sn", "charge": "+2", "method": "Plane-wave PAW DFT in our DFT code, at Γ, in fixed periodic cells with one added atom of the guest. Many starts were proposed by a learned potential, and r²SCAN found every structure here, with a cutoff of 330 eV, coarse grids and a held total spin. Energies are single points at those structures, with a free spin and the program's search for lower electronic states, in r²SCAN, r²SCAN+rVV10 and PBEsol at 570 eV, and in HSE06 and DD-PBE0 at 510 eV. (The cutoffs are smooth, and the program's warnings quote their upper ends, 10% higher.) Another method may prefer another site, spin or path than r²SCAN's. DD-PBE0 is PBE0 with 1/ε∞ of exact exchange, here 0.26. A full shell with a wide gap was tested for a magnetic state only in r²SCAN. There is no spin–orbit coupling, and no thermal or zero-point term. A cell's highest filled and lowest empty Kohn–Sham levels are given where they lie at the guest, shifted for its images, which can put them outside the gap.", "cells": "The film is modelled by 6 periodic cells, with no surface, which were chosen from 8 for a low energy and a wide gap. First the learned potential PET-MAD-S 1.6 quenched them from the melt at a median rate of about 60 K/ps, with springs to keep hot anions from pairing. r²SCAN, in an earlier build of our DFT code, then aged each by keeping whichever of over 100 local disturbances lowered it, and r²SCAN+rVV10 relaxed it to zero stress. This record uses 2 of them.", "check_against_measurements": "This film and charge haven't been checked. In the method's main check, which it missed, singly charged ions' barriers in SiO₂ and As₂Se₃ were about a quarter too low. Six looser comparisons were from 56% too low to 31% too high, and four disputed or doubtful measurements were missed by factors of 2 to 9.", "known_errors": "Cells' barriers scatter by a median 21% of their mean. A missed chain leaves a barrier too high, and a missed site too low. Searched twice as hard from another seed, 11 barriers under 2.8 eV moved by a mean of 7% (37% at worst). Higher ones are usually too high: 11 moved by a mean of 12% (39% at worst), mostly downwards. The RPA, at r²SCAN's structures, differed from 113 full shells' barriers by a mean of 4%, and VASP's r²SCAN from 14 barriers by 1%. In cells four times as large, 9 barriers at charge +1 moved by a mean of 1.4%, and 3 other saddles weren't found again. Real films have rarer and deeper traps, and other defects, than a few small cells do.", "film_alone": {"atoms_in_a_cell": {"Al": 20, "O": 70, "Zr": 20}, "density_g_per_cm3": 4.74, "r²SCAN_permittivity_at_Γ_as_a_median_of_three_cells": {"static": 15.85, "optical": 3.91}, "gap_at_Γ_eV": {"r²SCAN": 4.27, "r²SCAN+rVV10": 4.26, "PBEsol": 3.74, "HSE06": 5.4, "DD-PBE0": 6.26}}, "definitions": "A cell's barrier is the highest top on the lowest chain of hops found that takes the guest from its lowest site to a site at least 10 Å away, and counts from the lowest site. The search, in r²SCAN, pulled the guest from the low sites in many directions, ran elastic bands between some of them, converged the saddles that mattered, and relaxed to both sides of each. The other methods were run only at the first site and r²SCAN's one or two highest tops, so they can miss their own highest. It's that atom's own barrier, with no field and no other defect. The charge is the whole cell's, and the barrier has no correction for its images. The film's strain energy is that of its atoms as they stand, with the guest taken away, over the untouched film. Its lasting change compares the last site with the first, each emptied and relaxed. Two of the film's atoms count as bonded up to 0.33 Å over their covalent radii's sum, unless both are Si, Ge, B or P and they share two or more N, O or C neighbours. A bond is listed as broken or made only if their distance also changes by over 0.5 Å, and a metal's contacts with metals, Si or Ge aren't listed.", "this_charge's_mean_energy_over_the_stablest_at_mid-gap_eV": {"r²SCAN": 0.0, "HSE06": 0.57}, "mean_barrier_eV": {"r²SCAN+rVV10": 4.29, "PBEsol": 3.89, "HSE06": 4.17, "DD-PBE0": 4.21}, "methods_spread_percent_of_r²SCAN's": 9, "methods_agree_on_the_cells'_order": true, "rates": {"about": "log₁₀ of the rate a second of such a move, from each method's mean barrier, with an assumed prefactor of 10¹³ a second, no field, and the film and the charge unchanged. An error of 0.2 eV is 1.5 powers of ten at 400 °C.", "100 °C": {"r²SCAN": -44.5, "r²SCAN+rVV10": -44.9, "PBEsol": -39.5, "HSE06": -43.3, "DD-PBE0": -43.9, "r²SCAN's_slowest_and_fastest_cells": [-50.7, -38.4]}, "400 °C": {"r²SCAN": -18.9, "r²SCAN+rVV10": -19.1, "PBEsol": -16.1, "HSE06": -18.2, "DD-PBE0": -18.5, "r²SCAN's_slowest_and_fastest_cells": [-22.3, -15.5]}}, "by_cell": {"cell 1": {"search": "6 paths that a learned potential proposed, 414 pulls and 19 bands met 197 sites and 49 converged saddles, in 19,710 force calls, of which the last 3,408 gained little or nothing.", "barrier_eV": {"r²SCAN": 3.8, "r²SCAN+rVV10": 3.84, "PBEsol": 3.41, "HSE06": 3.71, "DD-PBE0": 3.74}, "r²SCAN": {"lowest_site": {"film's_bonds_changed": {"broken": {"Al–O": 4, "Zr–O": 6}, "made": {"Al–O": 6, "Zr–O": 7}}, "neighbours_Å": "O 2.14, O 2.21, O 2.22, O 2.63, Zr 3.04", "guest's_Bader_charge_e": 1.46, "cell's_moment_μB": 0, "highest_filled_level": {"over_the_film's_valence_edge_eV": 0.4, "share_on_the_guest": 0.3}, "film's_strain_energy_eV": 4.0, "atoms_within_3.6_Å_of_the_guest_xyz": "O -0.64 -1.78 1.00; O 0.70 0.95 1.87; O 2.21 0.00 -0.15; O -0.18 -2.04 -1.65; O -1.35 2.29 0.34; Al 2.37 0.55 1.51; O -2.96 -0.11 0.01; Zr -1.41 2.12 -1.66; O 0.60 1.99 -2.24; O -2.06 0.67 2.36; Al -1.23 -1.08 -2.87; Zr -2.58 -1.25 1.83; Al 1.52 -2.02 -2.31; O 0.59 -0.69 -3.48"}, "highest_top": {"distance_from_the_lowest_site_Å": 6.7, "film's_bonds_changed_since_then": {"broken": {"Al–O": 5, "Zr–O": 10}, "made": {"Al–O": 7, "Zr–O": 9}}, "neighbours_Å": "O 2.07, O 2.14, O 2.42, O 2.54, O 2.61, O 2.64, Al 2.74", "guest's_Bader_charge_e": 1.37, "cell's_moment_μB": 0, "highest_filled_level": {"over_the_film's_valence_edge_eV": 1.31, "share_on_the_guest": 0.32}, "film's_strain_energy_eV": 4.09, "atoms_within_3.6_Å_of_the_guest_xyz": "O 0.86 -0.07 1.89; O 0.60 2.04 -0.22; O -1.13 -1.31 -1.70; O -2.40 0.52 0.65; O -1.39 -1.96 1.04; O 1.34 -2.27 0.10; O -1.45 1.62 -1.58; Al -0.14 -2.59 -0.86; O 1.31 0.30 -2.41; Al 0.23 1.81 -2.24; Zr -0.79 -1.02 2.82; Zr 1.40 2.25 1.66; Zr -2.99 -0.58 -1.06; Zr 2.61 -1.34 -1.51; Zr -1.52 2.98 0.17; O 3.33 -0.71 0.28; O 0.99 -2.44 -2.38; Zr 2.41 -1.91 1.79"}, "hops": [{"top_eV": 1.52, "top_is": "the highest point of a pull or a band, as no saddle converged", "neighbours_at_the_top_Å": "O 2.21, O 2.26, O 2.38, O 2.58, O 2.61, Zr 2.95", "next_site_eV": 0.46, "neighbours_there_Å": "O 2.13, O 2.17, O 2.22, O 2.62, Zr 3.19, Zr 3.24", "guest_moves_Å": 0.2, "film's_largest_move_Å": 1.5, "lesser_sites_passed": 1}, {"top_eV": 3.65, "top_is": "the highest point of a pull or a band, as no saddle converged", "neighbours_at_the_top_Å": "O 2.06, O 2.25, O 2.27, O 2.37, O 2.63, Al 2.85", "next_site_eV": 1.55, "neighbours_there_Å": "O 2.05, O 2.13, O 2.17, O 2.48, O 2.58, Al 2.76", "guest_moves_Å": 4.2, "film's_largest_move_Å": 1.4, "lesser_sites_passed": 4}, {"top_eV": 3.8, "neighbours_at_the_top_Å": "O 2.07, O 2.14, O 2.42, O 2.54, O 2.61, O 2.64, Al 2.74", "next_site_eV": 2.83, "neighbours_there_Å": "O 1.99, O 2.08, O 2.21, O 2.34, Zr 2.98", "guest_moves_Å": 4.0, "film's_largest_move_Å": 1.2, "lesser_sites_passed": 5}, {"top_eV": 3.62, "neighbours_at_the_top_Å": "O 1.99, O 2.06, O 2.17, O 2.40, O 2.64, Zr 2.90", "next_site_eV": 2.66, "neighbours_there_Å": "O 1.98, O 2.05, O 2.28, O 2.52, O 2.54, Zr 2.90", "guest_moves_Å": 0.2, "film's_largest_move_Å": 1.8, "lesser_sites_passed": 1}, {"top_eV": 3.62, "neighbours_at_the_top_Å": "O 1.95, O 2.00, O 2.27, Al 2.66, Zr 2.79", "next_site_eV": 2.02, "neighbours_there_Å": "O 1.96, O 2.08, O 2.25, O 2.37, Zr 3.13", "guest_moves_Å": 4.0, "film's_largest_move_Å": 2.2, "lesser_sites_passed": 6}, {"top_eV": 3.53, "top_is": "the highest point of a pull or a band, as no saddle converged", "neighbours_at_the_top_Å": "O 1.96, O 2.27, O 2.38, O 2.47, O 2.56", "next_site_eV": 1.02, "neighbours_there_Å": "O 2.04, O 2.15, O 2.22", "guest_moves_Å": 1.1, "film's_largest_move_Å": 1.1}], "film's_bonds_changed_at_the_end": {"broken": {"Al–O": 3, "Zr–O": 7}, "made": {"Al–O": 3, "Zr–O": 5}}, "lasting_change_in_the_film_eV": 1.22}}, "cell 2": {"search": "9 paths that a learned potential proposed, 331 pulls and 12 bands met 247 sites and 63 converged saddles, in 21,078 force calls, of which the last 209 gained little or nothing.", "barrier_eV": {"r²SCAN+rVV10": 4.74, "PBEsol": 4.37, "HSE06": 4.63, "DD-PBE0": 4.67}, "r²SCAN": {"lowest_site": {"film's_bonds_changed": {"broken": {"Al–O": 4, "Zr–O": 11}, "made": {"Al–O": 5, "Zr–O": 9}}, "neighbours_Å": "O 2.05, O 2.06, O 2.08, O 2.65, Zr 2.90", "guest's_Bader_charge_e": 1.47, "cell's_moment_μB": 0, "highest_filled_level": {"over_the_film's_valence_edge_eV": 0.59, "share_on_the_guest": 0.34}, "film's_strain_energy_eV": 4.36, "atoms_within_3.6_Å_of_the_guest_xyz": "O -1.31 0.29 -1.55; O 1.39 1.02 -1.11; O -1.12 1.68 0.51; O 1.54 0.29 2.14; O 2.36 -1.27 -0.09; Zr 1.01 -2.61 0.78; Al -2.41 1.47 -0.87; O -0.37 -2.17 2.23; Al -0.97 -0.48 -3.03; O 0.38 -1.56 -2.89; O -0.61 -3.40 -0.30; O -2.31 0.20 2.60; Zr -1.32 2.07 2.48; Al 1.63 2.70 -1.56; Zr 3.14 0.05 -1.73"}, "highest_top": {"distance_from_the_lowest_site_Å": 3.4, "film's_bonds_changed_since_then": {"broken": {"Al–O": 4, "Zr–O": 5}, "made": {"Al–O": 6, "Zr–O": 1}}, "neighbours_Å": "O 1.95, O 2.15, O 2.21, O 2.42, Zr 2.79", "guest's_Bader_charge_e": 1.47, "cell's_moment_μB": 0, "highest_filled_level": {"over_the_film's_valence_edge_eV": 0.48, "share_on_the_guest": 0.29}, "lowest_empty_level": {"over_the_film's_valence_edge_eV": 3.47, "share_on_the_guest": 0.04}, "film's_strain_energy_eV": 7.97, "atoms_within_3.6_Å_of_the_guest_xyz": "O -1.06 -1.61 -0.26; O 0.58 0.14 -2.07; O -1.68 1.17 -0.83; O 1.45 1.81 -0.66; Zr 0.91 1.31 2.29; O 2.17 -1.69 0.64; O -0.51 2.41 1.69; Zr -0.22 2.44 -1.88; Al -2.98 0.75 0.31; O -2.52 0.51 1.89; O 0.61 -0.53 3.23; Al 2.28 0.98 -2.24; Zr 2.10 -2.22 -1.41; O 0.39 -2.29 -2.56; Zr -1.40 -3.17 0.76"}, "hops": [{"top_eV": 3.61, "top_is": "the highest point of a pull or a band, as no saddle converged", "neighbours_at_the_top_Å": "O 2.03, O 2.08, O 2.25, O 2.46, Zr 3.14", "next_site_eV": 0.05, "neighbours_there_Å": "O 2.02, O 2.08, O 2.14, O 2.51, O 2.56, Zr 2.89", "guest_moves_Å": 0.1, "film's_largest_move_Å": 1.0, "lesser_sites_passed": 2}, {"neighbours_at_the_top_Å": "O 1.95, O 2.15, O 2.21, O 2.42, Zr 2.79", "next_site_eV": 0.23, "neighbours_there_Å": "O 2.11, O 2.11, O 2.12, Zr 3.06", "guest_moves_Å": 3.4, "film's_largest_move_Å": 3.5, "lesser_sites_passed": 5}, {"top_eV": 4.35, "neighbours_at_the_top_Å": "O 2.00, O 2.06, O 2.20, Zr 2.86, Zr 2.88", "next_site_eV": 1.72, "neighbours_there_Å": "O 2.13, O 2.14, O 2.16, O 2.47, Al 2.86, Al 2.87", "guest_moves_Å": 3.5, "film's_largest_move_Å": 1.9, "lesser_sites_passed": 10}, {"top_eV": 3.73, "neighbours_at_the_top_Å": "O 2.00, O 2.15, O 2.17, Zr 3.00", "next_site_eV": 1.8, "neighbours_there_Å": "O 2.11, O 2.17, O 2.18, O 2.22", "guest_moves_Å": 4.1, "film's_largest_move_Å": 1.9, "lesser_sites_passed": 4}, {"top_eV": 3.93, "top_is": "the highest point of a pull or a band, as no saddle converged", "neighbours_at_the_top_Å": "O 2.02, O 2.09, O 2.22, Zr 2.84", "next_site_eV": 1.48, "neighbours_there_Å": "O 2.03, O 2.05, O 2.08, Al 2.93, Zr 3.20", "guest_moves_Å": 1.5, "film's_largest_move_Å": 1.6, "lesser_sites_passed": 4}, {"top_eV": 4.33, "neighbours_at_the_top_Å": "O 1.99, O 2.19, O 2.46, O 2.54, O 2.62, Zr 2.74", "next_site_eV": 2.36, "neighbours_there_Å": "O 2.08, O 2.11, O 2.12, O 2.51, Zr 3.15", "guest_moves_Å": 7.3, "film's_largest_move_Å": 1.7, "lesser_sites_passed": 12}], "film's_bonds_changed_at_the_end": {"broken": {"Al–O": 21, "Zr–O": 19}, "made": {"Al–O": 22, "Zr–O": 20}}, "lasting_change_in_the_film_eV": -1.61}}}, "doubts": ["Some of these results are doubtful; see the notes after them."], "notes_on_the_results": {"doubts": ["In cell 1 the guest leaves the film damaged, so a lower way probably exists, which may be a collective one.", "The search in cell 2 was still finding lower chains or sites near its end."]}, "run_times": ["further relaxations at one charge, in r²SCAN at the searches' cutoff, in our DFT code, 2 runs (111 atoms): 1,187 to 1,614 s each on 8 vCPUs (AMD EPYC).", "a stretch of the search for hops, in r²SCAN at the searches' cutoff, in our DFT code, 7 runs (111 atoms): 2 to 7,703 s each on 16 vCPUs (AMD EPYC, AMD EPYC 9755, Intel Xeon, Intel Xeon 6975P-C).", "searches for saddles and their ends with a learned potential, and not DFT, 4 runs (111 atoms): 765 to 855 s each on one shared H100.", "saddles from proposed paths, in r²SCAN at the searches' cutoff, in our DFT code, 2 runs (111 atoms): 2,567 to 4,620 s each on 8 vCPUs (AMD EPYC, Intel Xeon).", "bands that could complete a lower chain, in r²SCAN at the searches' cutoff, in our DFT code, 2 runs (111 atoms): 27 to 54 s each on one H100.", "a stretch of the search for hops, in r²SCAN at the searches' cutoff, in our DFT code, 2 runs (111 atoms): 486 to 520 s each on one H100.", "single points in r²SCAN, with the search for lower states, in our DFT code, 8 runs (110 to 111 atoms): 159 to 608 s each on 8 vCPUs (AMD EPYC 9755, Intel Xeon 6975P-C).", "single points in r²SCAN, then r²SCAN+rVV10, then PBEsol, with the search for lower states, in our DFT code, 5 runs (111 atoms): 102 to 158 s each on 8 vCPUs (AMD EPYC 9755, Intel Xeon 6975P-C).", "single points in HSE06, then DD-PBE0, with the search for lower states, in our DFT code, 5 runs (111 atoms): 15 to 31 s each on one H100.", "relaxations of the film with the guest taken out, in r²SCAN at the searches' cutoff, in our DFT code, 2 runs (110 atoms): 254 to 256 s each on 4 vCPUs (AMD EPYC 9755)."]}